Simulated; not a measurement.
{"formula": "YAgS2", "space_group": "Pnma", "property": "Bader charges", "method": {"name": "r²SCAN, with Bader's analysis of the density", "program": "our DFT code", "known_error": "In our tests on over 100 crystals, our DFT code's and VASP's mean charges of an element differed by 0.01 e in the median, and by about 0.3 e at most, in perchlorates, where our DFT code's match a calculation with all the electrons."}, "notes": ["Sites are numbered by element in the order of the structure's list, and are given only where an element's atoms differ by 0.05 e or more.", "A Bader charge is not an oxidation state: in a salt it's usually smaller, and in an alloy it also counts how the atoms share the space.", "Our own script averages the atoms' charges, and gives any maximum of the density on a bond between two like atoms of a non-metal or metalloid to those atoms.", "The remaining notes are on the crystal's structure and ground state.", "r²SCAN puts Cu's and Ag's filled d levels too high, so such a compound's gap is typically 0.6 to 1.1 eV too narrow, and can close."], "structure": {"cell": {"a": 7.06, "b": 3.761, "c": 12.424}, "sites": [["Ag", "4c", 0.0919, 0.25, 0.0738], ["Y", "4c", 0.3748, 0.25, 0.8487], ["S", "4c", 0.1898, 0.25, 0.5075], ["S", "4c", 0.3934, 0.25, 0.2584]], "relaxed_in": "r²SCAN", "starting_structure": "a calculated one from the Alexandria database"}, "values": {"mean_charges_e": {"Ag": 0.35, "Y": 2.03, "S": -1.19}, "charges_of_unlike_sites_e": {"S1": -1.12, "S2": -1.27}, "mean_basin_volumes_Å3": {"Ag": 18.9, "Y": 14.6, "S": 24.5}}, "ground_state": {"method": "r²SCAN", "program": "our DFT code", "energy_above_hull_meV_per_atom": 44, "magnetic_order": "none"}, "notes_on_the_results": {"notes": ["The remaining notes are on the crystal's structure and ground state.", "The crystal lies 44 meV per atom above another structure of this formula, one built by analogy with a form of YCuS₂, in space group Pnma too but with its atoms arranged differently."]}, "run_times": {"this_property": ["Our DFT code, r²SCAN single point with Bader charges (16 atoms, 112 k-points): 36 s on 4 vCPUs (Intel Xeon)."]}}